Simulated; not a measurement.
{"formula": "Cd4TeSeS2", "space_group": "I-42m", "property": "Seebeck coefficient against doping and temperature", "of": {"carriers": "holes"}, "method": {"name": "Boltzmann equation at a constant relaxation time, on r²SCAN's bands with spin–orbit coupling and without rVV10", "program": "The DFT code and BoltzTraP2 26.3.1"}, "notes": ["BoltzTraP2 interpolated the bands from 98 k-points that symmetry leaves distinct, and misses further points near the edges by about 1 meV.", "Each mass is that of one parabolic band with as many holes and the same conductivity or Seebeck coefficient.", "The values without an axis are for grains of all orientations side by side.", "While one sign of carrier conducts, the coefficient depends on how the relaxation time changes with energy, and not on its length. The second set of values has scattering in proportion to the density of states, which in doped crystals missed measurements by more, nearly always falling short, and sometimes had the wrong sign.", "Doping only moves the Fermi level in the static crystal's bands, which is crude at 10²¹ per cm³. Phonon drag and polarons are left out, and whether the crystal can be so doped or so heated isn't calculated.", "The remaining notes are on the crystal's structure and ground state.", "Without spin–orbit coupling, a narrow gap in r²SCAN+rVV10 of a compound of Sb, Te, Hg or Tl can be too wide as well as too narrow.", "With spin–orbit coupling a gap in r²SCAN+rVV10 is usually too narrow, so it needn't be nearer the real one than the gap without."], "caution": "Some of these results are doubtful; see the notes after them.", "structure": {"cell": {"a": 6.09, "c": 12.104}, "sites": [["Cd", "8i", 0.2392, 0.2392, 0.3644], ["Te", "2a", 0, 0, 0], ["Se", "2b", 0, 0, 0.5], ["S", "4d", 0, 0.5, 0.25]], "relaxed_in": "r²SCAN+rVV10", "starting_structure": "a calculated one from the Alexandria database"}, "values": {"net_doping_per_cm3": [1e+18, 1e+19, 1e+20, 1e+21], "seebeck_coefficient_microvolt_per_K": {"300 K": [454, 272, 140, 53], "600 K": [609, 413, 235, 105], "900 K": [667, 493, 303, 145]}, "seebeck_coefficient_with_scattering_by_density_of_states_microvolt_per_K": {"300 K": [330, 150, 59, 14], "600 K": [478, 285, 127, 34], "900 K": [178, 364, 188, 60]}, "seebeck_coefficient_by_axis_microvolt_per_K": {"a": {"300 K": [444, 263, 137, 55], "600 K": [606, 411, 235, 109], "900 K": [671, 495, 306, 150]}, "c": {"300 K": [488, 299, 147, 47], "600 K": [617, 420, 234, 93], "900 K": [653, 486, 293, 129]}}, "conductivity_over_relaxation_time_1e18_per_ohm_m_s": {"300 K": [0.04, 0.38, 3.2, 27], "600 K": [0.032, 0.31, 3.0, 26], "900 K": [0.028, 0.28, 2.7, 24]}, "conductivity_over_relaxation_time_by_axis_1e18_per_ohm_m_s": {"a": {"300 K": [0.047, 0.43, 3.5, 29], "600 K": [0.035, 0.35, 3.3, 28], "900 K": [0.031, 0.31, 3.0, 27]}, "c": {"300 K": [0.027, 0.27, 2.6, 21], "600 K": [0.025, 0.25, 2.4, 20], "900 K": [0.023, 0.22, 2.2, 18]}}, "undoped_seebeck_coefficient_microvolt_per_K": {"600 K": -629, "900 K": -420}, "undoped_seebeck_coefficient_with_scattering_by_density_of_states_microvolt_per_K": {"600 K": -848, "900 K": -562}, "undoped_seebeck_coefficient_by_axis_microvolt_per_K": {"a": {"600 K": -599, "900 K": -397}, "c": {"600 K": -688, "900 K": -466}}, "undoped_conductivity_over_relaxation_time_1e18_per_ohm_m_s": {"600 K": 0.00019, "900 K": 0.01}, "undoped_conductivity_over_relaxation_time_by_axis_1e18_per_ohm_m_s": {"a": {"600 K": 0.00019, "900 K": 0.01}, "c": {"600 K": 0.00019, "900 K": 0.01}}, "undoped_carriers_of_each_sign_per_cm3": {"600 K": 840000000000000.0, "900 K": 4.9e+16}, "fermi_level_below_the_valence_band_top_eV": {"300 K": [-0.06, 0.0, 0.09, 0.27], "600 K": [-0.21, -0.09, 0.05, 0.25], "900 K": [-0.39, -0.21, -0.02, 0.22]}, "conductivity_mass_in_electron_masses": {"300 K": [0.7, 0.74, 0.89, 1.1], "600 K": [0.89, 0.9, 0.94, 1.1], "900 K": [1.0, 1.0, 1.0, 1.2]}, "seebeck_mass_in_electron_masses": {"300 K": [0.74, 0.81, 1.2, 1.8], "600 K": [1.2, 1.2, 1.4, 1.9], "900 K": [1.5, 1.5, 1.6, 1.9]}, "highest_power_factor_over_relaxation_time_1e10_W_per_m_K2_s": {"300 K": 7.4, "600 K": 28, "900 K": 50}, "doping_at_that_power_factor_per_cm3": {"300 K": 1e+21, "600 K": 1e+21, "900 K": 1e+21}, "seebeck_coefficient_at_that_power_factor_microvolt_per_K": {"300 K": 53, "600 K": 105, "900 K": 145}, "with_a_coefficient_of_at_least_100_microvolt_per_K": {"highest_power_factor_over_relaxation_time_1e10_W_per_m_K2_s": {"300 K": 7.2}, "doping_at_that_power_factor_per_cm3": {"300 K": 2e+20}, "seebeck_coefficient_at_that_power_factor_microvolt_per_K": {"300 K": 101}}, "gap_of_these_bands_eV": 1.0}, "ground_state": {"method": "r²SCAN+rVV10", "program": "dft", "energy_above_hull_meV_per_atom": 24, "magnetic_order": "none"}, "notes_on_the_results": {"notes": ["The undoped crystal's own electrons and holes change the coefficient by 10 μV/K or more up to 10¹⁸ per cm³ at 900 K, and the second set's often at heavier doping and lower temperature too. Those values hang on the gap, and on giving electrons and holes the same relaxation time. r²SCAN usually makes a gap too narrow. HSE06 gives these bands a gap of 1.44 eV.", "The bands have a gap of 1.00 eV, against a gap of 1.14 eV without spin–orbit coupling.", "Within 0.3 eV of their top, the valence bands have maxima at Γ (one valley) and at Γ (one valley, 0.09 eV lower).", "The undoped values hang on the gap, and the coefficient above all on the assumption that electrons and holes have the same relaxation time. At 600 and 900 K they hold only for a perfect crystal, since a real one's defects can outnumber so few carriers. At 600 K the coefficient can be tens of μV/K off, since the sums count no state over 18 kT from the Fermi level. At 300 K the gap is too wide for the sums to give them.", "The highest power factor is sought among the dopings of 10¹⁷ to 10²¹ per cm³ that give the coefficient the carriers' own sign, and leave the Fermi level within 0.5 eV of the gap. At 300, 600 and 900 K it is still rising at one of those limits. At 300 K its coefficient is under 100 μV/K in size, so the carriers' own conduction of heat would leave a poor thermoelectric."], "on_the_method": {"known_error": "In our only tests with gaps over 1 eV in r²SCAN, on three oxides and TiCoSb, whose gaps reach 2.2 eV, it fell short of all 14 measured coefficients, typically by a third."}}, "run_times": {"this_property": ["r²SCAN single point, 2 runs (8 atoms): 6 s (75 k-points) and 24 s (200 k-points) on 4 vCPUs.", "r²SCAN single point with band energies, 2 runs (8 atoms, 75 k-points): 11 s (bands at 49 k-points) and 15 s (bands at 3 k-points) on 4 vCPUs (Intel Xeon).", "r²SCAN+SOC single point with band energies, 4 runs (8 atoms, 75 k-points): from 14 s (bands at 20 k-points) to 26 s (bands at 59 k-points) on 16 vCPUs (AMD EPYC), summing to 71 s.", "BoltzTraP2, band interpolation and Boltzmann transport (8 atoms, 10 bands, 98 irreducible k-points): 7 s on 4 vCPUs (AMD EPYC).", "BoltzTraP2, band interpolation and search for valleys (8 atoms, 10 bands, 98 irreducible k-points): 7 s on 4 vCPUs (AMD EPYC).", "Together these used 24 vCPU-minutes."]}}